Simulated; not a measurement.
{"formula": "Mg6In5Sn", "space_group": "Immm", "property": "Mössbauer parameters", "of": {"nucleus": "119Sn"}, "method": {"name": "r²SCAN", "program": "dft", "known_error": "In our tests its isomer shifts missed 27 measured ones by 0.12 mm/s on average, and its splittings were typically a quarter off, and too large for tin(II)."}, "notes": ["The parameters are for atoms at rest. Velocities are for the γ ray of 23.87 keV. The splitting has the sign of eQVzz, for the excited level's tabulated quadrupole moment Q of −132 mb (Stone, IAEA, INDC(NDS)-0833, 2021).", "The isomer shift is against CaSnO₃ or SnO₂, from the density at the nucleus by a straight line that is fitted to the measured shifts of 27 sites. How well it ranks similar crystals hasn't been tested.", "Spin–orbit coupling is left out, which can move the gradients at and beside In and Sn. In our tests it moved some heavy elements' by next to nothing, and Bi's in Bi₂Se₃ by over half."], "structure": {"cell": {"a": 4.574, "b": 8.734, "c": 13.709}, "sites": [["Mg", "4g", 0, 0.2511, 0], ["Mg", "8l", 0, 0.2492, 0.3336], ["In", "2b", 0, 0.5, 0.5], ["In", "4i", 0, 0, 0.165], ["In", "4j", 0.5, 0, 0.3296], ["Sn", "2c", 0.5, 0.5, 0]], "relaxed_in": "r²SCAN", "starting_structure": "a calculated one from the Alexandria database"}, "values": {"sites": {"Sn": {"isomer_shift_mm_per_s": 2.35, "quadrupole_splitting_mm_per_s": 0.66, "Vzz_1e21_V_per_m2": -7.95, "asymmetry": 0.03, "Vzz_axis": "along b"}}}, "ground_state": {"method": "r²SCAN", "program": "dft", "energy_above_hull_meV_per_atom": 31, "magnetic_order": "none"}, "notes_on_the_results": {"notes": ["By Löwdin's projections, Sn's valence shell holds 1.66 s and 3.35 p electrons, of which the p orbital along the axis of Vzz holds 1.32 electrons, and the two across it 1.01 each on average. These counts move charge from anions to cations, so they compare only between sites with like neighbours, and to about 0.03 electron. In our tests such counts followed large changes of a gradient, but not always those of about 10%. In a few test crystals an s electron was worth about +3.6 mm/s of shift, and a p electron −0.4."]}, "run_times": {"this_property": ["r²SCAN single point with electric field gradients, 2 runs (12 atoms): 9 s (324 k-points) and 15 s (675 k-points) on 16 vCPUs (AMD EPYC).", "r²SCAN single point (12 atoms, 324 k-points): 11 s on 16 vCPUs (AMD EPYC).", "Together these used 9.3 vCPU-minutes."]}}